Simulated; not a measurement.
{"reaction": "SiH3Me + NH3 → SiH3(NH2) + CH4", "what": "Exchange of Me in methylsilane with NH3, in the gas", "ligands": {"Me": "methyl", "NH2": "amido"}, "about": "Each species is calculated as one uncharged molecule in vacuum, in its lowest form found, whatever its form in a real solid, liquid or vapour. Molecules are chosen to fill series, and some have never been made.", "series": ["Exchange of X in SiH3X with NH3, in the gas", "Exchange of Me in SiMeZ3 with NH3, in the gas", "Exchange of Me in SiH3Me with a co-reactant, in the gas"], "method": {"program": "The DFT code, in Gaussian basis sets, with all electrons and scalar relativity (X2C).", "structures": "Shapes, conformers and spins were searched with the learned potential OrbMol-v2. The lowest few of each spin were then relaxed in PBE0-D3(BJ), which also gave the harmonic vibrations. That used x2c-TZVPPall on C and H, and the energies' basis on other atoms.", "energies": "Single points on those structures, each with a search for lower electronic states, in x2c-TZVPPall (quadruple zeta from K on) with added diffuse functions, and with no counterpoise correction. Open shells are unrestricted, and so is a singlet where that lowers it. Each species has the spin that is lowest in ωB97M-V, which is the main method. ωB97M(2) is a double hybrid.", "CCSD(T)": "On restricted Hartree–Fock orbitals, in x2c-TZVPPall, plus MP2's change on going to x2c-QZVPPall with added diffuse functions. Hf to Hg instead have cc-pwCVTZ-PP and cc-pwCVQZ-PP, with core potentials. The valence is correlated, with any shells just under it, and the rest is frozen. It isn't extrapolated to a complete basis.", "thermal_terms": "An ideal gas at 1 bar, of rigid rotors with PBE0-D3(BJ)'s unscaled harmonic vibrations. The entropy of modes under about 100 cm⁻¹ is damped by Grimme's formula. Only one conformer counts, so entropies and free energies of floppy molecules are rough. All the methods share these terms, and the spin–orbit shift.", "charges_and_bond_orders": "Intrinsic charges and spin populations come from the DFT code's own form of intrinsic atomic orbitals, and bond orders are Wiberg–Mayer indices in similar orbitals.", "spin_orbit_coupling": "Only degenerate radicals' first-order lowering is counted, from their PBE0 orbitals, or for a free atom from the DFT code's built-in PBE atom."}, "check_against_measurements": "On 30 measured exchange enthalpies (nearly all the mean, per ligand, of replacing all of a centre's halides, methyls or hydrides with HF or water), ωB97M-V is off by a mean of 5 kJ/mol (11%), and passes the marks that were set beforehand. Its changes between like molecules are 19% off, and 58 of the 58 clear ones have the right sign. The other methods' mean errors are PBE0-D3(BJ) 15% on 32, r²SCAN-D4 10% on 32, ωB97M(2) 9.7%, CCSD(T) 7.6%. Cases that the two ωB97M functionals were probably fitted to don't count for those.", "check_of_the_search": "Of 139 random reactions that were searched again, with 2.5 times the effort and other random starts, 0 of 263 species and 2 of 32 saddles came out over 4 kJ/mol lower. The largest fall in a barrier was 41 kJ/mol (13%). The reaction enthalpies moved by a mean of 0.1 kJ/mol (0.04%). That leaves out 1 whose repeat hadn't ended.", "products_less_reactants": {"enthalpy_at_298_K_kJ_per_mol": {"ωB97M-V": -46.8, "PBE0-D3(BJ)": -42.6, "r²SCAN-D4": -46.8, "ωB97M(2)": -47.4, "CCSD(T)": -48.1}, "agreement": "The 5 values agree on its sign. They span 5 kJ/mol, or 12% of ωB97M-V's.", "its_parts_kJ_per_mol": {"ωB97M-V electronic energy": -46.0, "spin–orbit shift": 0.0, "PBE0-D3(BJ) zero-point energy": -0.9, "heating to 298 K": 0.1}, "PBE0-D3(BJ)_entropy_at_298_K_J_per_mol_K": 3, "ωB97M-V_Gibbs_energy_at_1_bar_kJ_per_mol": {"298 K": -48, "500 K": -48, "700 K": -48}, "D3(BJ)_dispersion's_part_of_PBE0's_value_kJ_per_mol": 0.7}, "barrier": {"path": "One step, in the reactant's spin, in which one molecule of the co-reactant binds to the centre, and passes a hydrogen to the leaving ligand's donor atom. No other mechanism was searched, and one may be faster. Any complex of the two reactants isn't calculated here. Where a Lewis acid meets a base such as NH3 or H2O, the barrier from their complex can be higher by 100 kJ/mol or more.", "search": "It's the lowest found in 16 tries with the learned potential OrbMol-v2, refined in PBE0-D3(BJ). It was followed downhill to both sides in PBE0-D3(BJ) too.", "check_against_measurements": "This kind of step is unchecked, as the check had no such case. A check on 9 measured activation energies (of β-hydride elimination from alkyls of B, Al and Ga, and of the decay of SiH4, Si2H6 and GeH4) missed its marks, as only 5 gave a saddle in PBE0. With ωB97M-V added for such saddles, 9 of the same cases give one, and ωB97M-V is off by a mean of 10 kJ/mol (6.3%), and most on Si2H6, whose saddle lies under its products. Its changes between like molecules are 83% off, and too few are clear for a verdict.", "from_the_separate_reactants_to_the_saddle_without_tunnelling": {"enthalpy_at_298_K_kJ_per_mol": {"ωB97M-V": 205.8, "PBE0-D3(BJ)": 192.3, "r²SCAN-D4": 191.7, "ωB97M(2)": 212.5, "CCSD(T)": 212.7}, "agreement": "The 5 values agree on its sign. They span 21 kJ/mol, or 10% of ωB97M-V's.", "its_parts_kJ_per_mol": {"ωB97M-V electronic energy": 214.4, "spin–orbit shift": 0.0, "PBE0-D3(BJ) zero-point energy": -4.1, "heating to 298 K": -4.5}, "PBE0-D3(BJ)_entropy_at_298_K_J_per_mol_K": -134, "ωB97M-V_Gibbs_energy_at_1_bar_kJ_per_mol": {"298 K": 246, "500 K": 274, "700 K": 301}, "D3(BJ)_dispersion's_part_of_PBE0's_value_kJ_per_mol": -7.6}, "saddle_in_PBE0-D3(BJ)": {"imaginary_wavenumber_cm⁻¹": 1185, "breaking": [{"bond": "N–H", "length_Å": 1.166, "order": 0.56}, {"bond": "Si–C", "length_Å": 2.342, "order": 0.33}], "forming": [{"bond": "C–H", "length_Å": 1.56, "order": 0.27}, {"bond": "Si–N", "length_Å": 1.876, "order": 0.6}], "moving_hydrogen's_intrinsic_charge_e": 0.31, "centre's_intrinsic_charge_e": 0.76, "atoms_Å": "Si 0.000 0.000 0.000; H 0.735 -0.499 -1.186; H -1.189 -0.945 0.003; H 0.510 -0.208 1.376; C 1.579 1.730 -0.054; H 2.342 0.962 0.093; H 1.851 2.252 -0.981; H 1.695 2.436 0.777; N -1.042 1.537 -0.270; H 0.045 1.957 -0.222; H -1.532 1.587 -1.155; H -1.675 1.777 0.484"}}, "rates": {"method": "Transition-state theory for this one path, with no tunnelling or recrossing, for a free precursor molecule in 100 Pa of the co-reactant. It's capped where the step or its reverse would outrun the collisions of hard spheres 5 Å across. Where the two bind by over about 90 kJ/mol, most of the precursor can be held as their complex, and reacts more slowly than this. It's the forward rate alone, in the high-pressure limit, so a small molecule at a reactor's pressure can be far slower, and a surface far faster. The rates aren't checked against measurements, and an error of 10 kJ/mol changes one 8-fold at 300 °C. The methods share their entropies, whose error can be tenfold too, and isn't in the spread.", "200 °C": {"log10_of_the_rate_per_s": {"ωB97M-V": -19.8, "PBE0-D3(BJ)": -18.3, "r²SCAN-D4": -18.3, "ωB97M(2)": -20.6, "CCSD(T)": -20.6}, "spread_across_methods_in_powers_of_ten": 2.3, "in_ωB97M-V": {"set_by": "the saddle", "ΔH_kJ_per_mol": 206, "log10_of_the_prefactor_of_exp(−ΔH/RT)_per_s": 3.0}}, "300 °C": {"log10_of_the_rate_per_s": {"ωB97M-V": -15.8, "PBE0-D3(BJ)": -14.6, "r²SCAN-D4": -14.5, "ωB97M(2)": -16.4, "CCSD(T)": -16.4}, "spread_across_methods_in_powers_of_ten": 1.9, "in_ωB97M-V": {"set_by": "the saddle", "ΔH_kJ_per_mol": 207, "log10_of_the_prefactor_of_exp(−ΔH/RT)_per_s": 3.1}}, "400 °C": {"log10_of_the_rate_per_s": {"ωB97M-V": -13.0, "PBE0-D3(BJ)": -11.9, "r²SCAN-D4": -11.9, "ωB97M(2)": -13.5, "CCSD(T)": -13.5}, "spread_across_methods_in_powers_of_ten": 1.6, "in_ωB97M-V": {"set_by": "the saddle", "ΔH_kJ_per_mol": 208, "log10_of_the_prefactor_of_exp(−ΔH/RT)_per_s": 3.2}}}, "species": [{"species": "SiH3Me", "name": "methylsilane", "formula": "CH6Si", "spin": "singlet", "starts_relaxed": {"by the learned potential": 16, "by DFT, until clearly higher": 3}, "in_PBE0-D3(BJ)": {"bonds_to_the_centre": [{"ligand": "H", "count": 3, "distances_Å": {"Si–H": 1.487}, "bond_order": 0.96, "relaxed_force_constant_N_per_m": 280, "ligand's_intrinsic_charge_e": -0.13}, {"ligand": "Me", "count": 1, "distances_Å": {"Si–C": 1.87}, "bond_order": 0.95, "relaxed_force_constant_N_per_m": 289, "ligand's_intrinsic_charge_e": -0.27}], "angles_degrees": {"C–Si–H": [111], "H–Si–H": [108]}, "centre's_charge_e": {"intrinsic": 0.65, "Bader": 2.72}, "dipole_moment_D": 0.82, "highest_filled_level_eV": -9.23, "orbital_gap_eV": 9.03, "zero_point_energy_kJ_per_mol": 159.6, "entropy_at_298_K_J_per_mol_K": 255, "strongest_harmonic_infrared_bands_[cm⁻¹,km/mol]": [[515, 17], [880, 124], [934, 200], [951, 71], [2213, 326]], "atoms_Å": "Si 0.000 0.000 0.000; H 0.834 -1.147 -0.449; H -0.952 0.337 -1.092; H -0.787 -0.435 1.185; C 1.072 1.473 0.422; H 1.771 1.227 1.223; H 1.650 1.793 -0.446; H 0.460 2.315 0.752"}}, {"species": "NH3", "name": "ammonia", "formula": "H3N", "smiles": "N", "spin": "singlet"}, {"species": "SiH3(NH2)", "name": "aminosilane", "formula": "H5NSi", "spin": "singlet", "starts_relaxed": {"by the learned potential": 24, "by DFT, until clearly higher": 3}, "in_PBE0-D3(BJ)": {"bonds_to_the_centre": [{"ligand": "H", "count": 3, "distances_Å": {"Si–H": 1.485}, "bond_order": 0.94, "relaxed_force_constant_N_per_m": 283, "ligand's_intrinsic_charge_e": -0.14}, {"ligand": "NH2", "count": 1, "distances_Å": {"Si–N": 1.721}, "bond_order": 0.92, "relaxed_force_constant_N_per_m": 386, "ligand's_intrinsic_charge_e": -0.36}], "angles_degrees": {"H–Si–H": [107, 111], "H–Si–N": [108, 116]}, "centre's_charge_e": {"intrinsic": 0.81, "Bader": 2.83}, "dipole_moment_D": 1.26, "highest_filled_level_eV": -7.46, "orbital_gap_eV": 7.09, "zero_point_energy_kJ_per_mol": 131.9, "entropy_at_298_K_J_per_mol_K": 264, "strongest_harmonic_infrared_bands_[cm⁻¹,km/mol]": [[393, 173], [920, 143], [978, 249], [2172, 169], [2226, 208]], "atoms_Å": "Si 0.000 0.000 0.000; H -0.467 -1.001 -0.991; H 0.239 1.310 -0.655; H -1.098 0.192 0.994; N 1.500 -0.551 0.638; H 2.062 0.069 1.198; H 1.583 -1.497 0.972"}}, {"species": "CH4", "name": "methane", "formula": "CH4", "smiles": "C", "spin": "singlet"}], "run_times": ["search over shapes, conformers and spins, with the learned potential OrbMol-v2, 4 runs (4 to 8 atoms): 11 to 56 s each on 4 vCPUs (AMD EPYC).", "PBE0-D3(BJ) relaxations and vibrations, in the DFT code, 4 runs (4 to 8 atoms): 7 to 23 s each on 4 vCPUs (AMD EPYC).", "single points in four functionals, with PBE0's charges and bond orders, in the DFT code, 5 runs (4 to 12 atoms): 14 to 39 s each on 4 vCPUs (AMD EPYC).", "CCSD(T) in a triple-zeta basis, and MP2 in a quadruple-zeta one, in the DFT code, 2 runs (8 to 12 atoms): 5 to 22 s each on 8 vCPUs (AMD EPYC).", "CCSD(T) in a triple-zeta basis, and MP2 in a quadruple-zeta one, in the DFT code, 3 runs (4 to 7 atoms): 3 to 10 s each on 4 vCPUs (AMD EPYC).", "search for the saddle point, with the learned potential OrbMol-v2 (12 atoms): 137 s on 4 vCPUs (AMD EPYC).", "PBE0-D3(BJ) saddle search and vibrations, in the DFT code (12 atoms): 77 s on 4 vCPUs (AMD EPYC)."]}